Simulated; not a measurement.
{"formula": "ZnGa2Te4", "space_group": "I-4", "property": "point defect", "of": {"defect": "Te on Zn's site"}, "method": {"name": "DD-RSH-CAM supercell at one k-point, with the atoms held where r²SCAN+rVV10 left them after a search in PBEsol, and corrected for its size", "program": "VASP 6.6.1, with our DFT code for the band gap and the permittivities, and pydefect 0.10.1 for the correction"}, "notes": ["Charges from +4 to −2 were calculated, in a supercell of 56 atoms whose images lie 11.9 Å apart. There, at one mean-value k-point, away from Γ, VASP relaxed 29 defect structures with PBEsol, and then, with r²SCAN+rVV10, the best at each charge that the defect held. A relaxation stops, often at its first step in the second functional, once it is predicted to gain under 4 meV more in the first or 8 meV in the second, and that gain is counted. One that runs out of steps may have up to 50 meV left. The size correction (after Kumagai and Oba) uses a static permittivity of 11.4 to 11.9 by axis.", "Only the nearest neighbours are listed, so longer bonds may be left out.", "The remaining notes are on the crystal's structure and ground state.", "The gap in r²SCAN+rVV10 is typically 20 to 30% too narrow, by our tests.", "With spin–orbit coupling a gap in r²SCAN+rVV10 is usually too narrow, so it needn't be nearer the real one than the gap without."], "caution": "Some of these results are doubtful; see the notes after them.", "structure": {"cell": {"a": 5.971, "c": 11.811}, "sites": [["Zn", "2a", 0, 0, 0], ["Ga", "2b", 0, 0, 0.5], ["Ga", "2c", 0, 0.5, 0.25], ["Te", "8g", 0.2327, 0.2645, 0.6335]], "relaxed_in": "r²SCAN+rVV10", "starting_structure": "a calculated one from the Materials Project"}, "values": {"host_band_gap_eV": 1.97, "stable_charges": [2, 1, 0, -1, -2], "transition_levels": [{"charges": "+2/+1", "above_valence_band_eV": 0.17, "below_conduction_band_eV": 1.8}, {"charges": "+1/0", "above_valence_band_eV": 0.57, "below_conduction_band_eV": 1.4}, {"charges": "0/-1", "above_valence_band_eV": 1.37, "below_conduction_band_eV": 0.6}, {"charges": "-1/-2", "above_valence_band_eV": 1.59, "below_conduction_band_eV": 0.37}]}, "ground_state": {"method": "r²SCAN+rVV10", "program": "our DFT code", "energy_above_hull_meV_per_atom": 0, "magnetic_order": "none"}, "notes_on_the_results": {"notes": ["VASP then ran DD-RSH-CAM on five of the defect's structures and on the perfect cell, with the atoms held. Those are the states that were stable in r²SCAN or might become so, and the hybrid hasn't tested any other charge. The valence-band top is the perfect cell's highest level, moved by r²SCAN's step from its k-point to the true top, and the gap of 2.0 eV is DD-RSH-CAM's by our DFT code. These values leave out spin–orbit coupling, which narrows the ground state's gap by 0.27 eV. DD-RSH-CAM's share of exact exchange falls from 100% at short range to 11% at long range, which is the inverse of the crystal's electronic permittivity, and is half way between at 0.4 Å.", "As the Fermi level rises through the gap, the defect's charge goes from +2 to +1, then 0, then −1, then −2. (+2/+1) lies 0.17 eV above the valence-band top and 1.80 eV below the conduction-band bottom. (+1/0) lies 0.57 eV above the valence-band top and 1.40 eV below the conduction-band bottom. (0/−1) lies 1.37 eV above the valence-band top and 0.60 eV below the conduction-band bottom. (−1/−2) lies 1.59 eV above the valence-band top and 0.37 eV below the conduction-band bottom.", "Counting from the valence-band top, the study from r²SCAN+rVV10's energies, in HSE06's gap of 1.8 eV, has (+2/+1) at 0.07 eV; (+1/0) at 0.52 eV; (0/−1) at 1.20 eV; (−1/−2) at 1.45 eV. That puts (+2/+1) 1.73 eV, (+1/0) 1.28 eV, (0/−1) 0.60 eV and (−1/−2) 0.35 eV below HSE06's conduction-band bottom.", "At a charge of +2, it has 4 Te at 2.90 to 3.03 Å, where Zn had 4 Te at 2.65 Å. At a charge of +1, with one unpaired electron and 84% of the atoms' spin on two Te, it has 4 Te at 2.90 to 3.36 Å, where Zn had 4 Te at 2.65 Å, and lies 0.7 Å off the site. At a charge of 0, it has 3 Te at 2.88 to 2.92 Å, where Zn had 4 Te at 2.65 Å (of which 1 Te is now 3.66 Å away), and lies 0.9 Å off the site. At a charge of −1, with one unpaired electron and 82% of the atoms' spin on two Te, it has 3 Te at 2.83 to 3.27 Å and 1 Ga at 3.38 Å, where Zn had 4 Te at 2.65 Å (of which 1 Te is now 3.64 Å away), and lies 1.3 Å off the site, and 2 Te atoms have moved 0.6 to 0.7 Å away from the defect's site. At a charge of −2, it has 2 Te at 2.77 to 2.91 Å and 1 Ga at 3.30 Å, where Zn had 4 Te at 2.65 Å (of which 2 Te are now 3.63 to 3.67 Å away), and lies 1.4 Å off the site, and 2 Te atoms have moved 0.6 to 0.8 Å away from the defect's site.", "That near the valence-band top, and at so high a charge, (+2/+1) may not lie in the gap at all, given the error of the correction for the cell's size.", "The charge −1 is stable by only 0.11 eV, which is within this method's error, so it may not be stable at all."], "on_the_method": {"known_error": "This sort of defect wasn't checked systematically, but donors' levels deeper than 0.1 eV were 0.4 eV from measured ones on average, and anion vacancies' 0.2 eV."}}, "run_times": {"this_property": ["Our DFT code, r²SCAN DFPT permittivity and Born charges with their ground state (7 atoms, 75 k-points, 7×7×7 k-mesh for the density and further k-points of its own for the field's response): 2.4 min on 4 vCPUs (Intel Xeon 6975P-C).", "Our DFT code, RPA@r²SCAN dielectric matrix at one q-point with its ground state (7 atoms, 4 k-points, 878 empty bands, 150 eV screening cutoff): 18 s on 16 vCPUs (AMD EPYC).", "Our DFT code, DD-RSH-CAM single point (7 atoms, 75 k-points): 63 s on 16 vCPUs (AMD EPYC).", "Our DFT code, DD-RSH-CAM's screened stand-in single point with band energies (7 atoms, 75 k-points, bands at 4 k-points): 98 s on 16 vCPUs (AMD EPYC).", "Our DFT code, r²SCAN single point, 2 runs (7 atoms): 6 s (4×4×4 k-mesh) and 13 s (200 k-points) on 4 vCPUs.", "Our DFT code, r²SCAN single point with band energies, 2 runs (7 atoms, 4×4×4 k-mesh): 8 s (bands at 27 k-points) and 18 s (bands at 62 k-points) on 4 vCPUs.", "Our DFT code, HSE06 single point with band energies (7 atoms, 75 k-points, bands at 4 k-points): 1.8 min on 16 vCPUs (AMD EPYC).", "Our DFT code, r²SCAN single point with band energies (7 atoms, 5×5×5 k-mesh, bands at 4 k-points): 9 s on 4 vCPUs (AMD EPYC).", "Our DFT code, r²SCAN DFPT Γ-point phonons, permittivity and Born charges with their ground state (7 atoms, 75 k-points, 7×7×7 k-mesh for the density and further k-points of its own for the field's response): 65 s on 16 vCPUs (AMD EPYC).", "pydefect, finite-size charge corrections, 31 runs: 2 to 3 s each on 4 vCPUs, summing to 63 s.", "Its runs, timed or not, include those on the perfect crystal, and the semilocal search for the defect's structures."]}}